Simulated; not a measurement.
{"formula": "K4Sc3UTe8", "space_group": "R-3m", "property": "magnetic ground state among collinear orders", "method": {"name": "r²SCAN+rVV10", "program": "dft", "known_error": "On compounds of Ce, Yb and the actinides in our tests, it told rightly whether a magnet has a net moment or is an antiferromagnet in 29 of 41, and gave moments to 30 of 43 that have no magnetic order. Its competing phases and elements may have used any of our builds. Put on one zero, their energies agreed within 0.13 meV per atom in nine of ten, but about one magnetic run in fifty ended in another state."}, "notes": ["The moments are spins alone, and a site's is that within a sphere whose radius is about 0.4 of its atom's shortest bond.", "The values with spin–orbit coupling rest on a further run, with no atom moved and the spins started along c. All the others leave it out. A small change in an actinide's spin doesn't show that the coupling matters little.", "A partly filled 5f shell has several states in r²SCAN, and a calculation can end in one that is up to 0.1 eV per atom above the lowest, with another gap and another ranking of the magnetic orders.", "The moments on uranium are the spins alone, without the orbital moment, which opposes the spin and is usually as large or larger. The real moments on uranium, and their order, may be quite different, or they may vanish.", "With spin–orbit coupling a gap in r²SCAN+rVV10 is usually too narrow, so it needn't be nearer the real one than the gap without."], "caution": "Some of these results are doubtful; see the notes after them.", "structure": {"cell": {"a": 8.719, "c": 24.257}, "sites": [["K", "3a", 0, 0, 0], ["K", "9e", 0.5, 0, 0], ["Sc", "9d", 0.5, 0, 0.5], ["U", "3b", 0, 0, 0.5], ["Te", "6c", 0, 0, 0.2329], ["Te", "18h", 0.1588, 0.8412, 0.0978]], "relaxed_in": "r²SCAN+rVV10", "starting_structure": "a calculated one from the Alexandria database"}, "values": {"magnetic_order": "ferromagnetic", "kind_of_order_is_decided_in_this_method": false, "net_moment_μB_per_formula_unit": 3.0, "magnetisation_T": 0.066, "site_moments_μB": {"Sc": 0.03, "U": 2.73}, "with_spin_orbit": {"sizes_of_spin_moments_μB": {"U": 2.57}, "net_spin_moment_μB_per_formula_unit": 2.88}, "without_it_on_the_same_k_points": {"sizes_of_spin_moments_μB": {"U": 2.73}, "net_spin_moment_μB_per_formula_unit": 3.0}, "list_of_orders": [{"order": "spins opposed in none of the U–U pairs at 8.72 Å and all at 9.52 Å", "energy_meV_per_magnetic_atom": -0.3}, {"order": "parallel spins", "energy_meV_per_magnetic_atom": 0}, {"order": "spins opposed in 2/3 of the U–U pairs at 8.72 Å and 1/3 at 9.52 Å", "energy_meV_per_magnetic_atom": 2.5}, {"order": "spins opposed in 2/3 of the U–U pairs at 8.72 Å and 2/3 at 9.52 Å", "energy_meV_per_magnetic_atom": 2.5}]}, "ground_state": {"method": "r²SCAN+rVV10", "program": "dft", "energy_above_hull_meV_per_atom": 13}, "notes_on_the_results": {"notes": ["By their coarse meshes of k-points, the list's energies can be several meV off.", "The magnetic order is undecided, since the lowest states are too close to rank with confidence. One of them has opposed spins and no net moment, and the values are for another.", "This is the lowest state found from five collinear starts. The list's distances and energies, per U, are from rougher runs with fewer k-points, on the structure relaxed from parallel spins. With the full k-points, and relaxed only where that promised a gain, the best other state lies 0.1 meV per U higher. The list leaves out the state without moments, which lies at +1919.", "In r²SCAN+rVV10, a gap as narrow as this crystal's is often half the real one, or less."]}}